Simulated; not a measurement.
{"formula": "Na3NdSc2Te6", "space_group": "C2/m", "property": "point defect", "of": {"defect": "N on Te's site", "site": ["Te", "8j", 0.2468, 0.1761, 0.2702]}, "method": {"name": "DD-RSH-CAM supercell at one k-point, with the atoms held where r²SCAN+rVV10 left them after a search in PBEsol, and corrected for its size", "program": "VASP 6.6.1, with our DFT code for the band gap and the permittivities, and pydefect 0.10.1 for the correction", "known_error": "Four deep acceptors' levels were 0.4 to 1.2 eV deeper than measured."}, "notes": ["Charges from +1 to −1 were calculated, in a supercell of 48 atoms whose images lie 11.7 Å apart. There, at one mean-value k-point, away from Γ, VASP relaxed eleven defect structures with PBEsol, and then, with r²SCAN+rVV10, the best at each charge that the defect held. A relaxation stops, often at its first step in the second functional, once it is predicted to gain under 4 meV more in the first or 8 meV in the second, and that gain is counted. One that runs out of steps may have up to 50 meV left. The size correction (after Kumagai and Oba) uses a static permittivity of 10.4 to 19.8 by axis. Of two sites it is on the one that is lowest at a charge of −1, by 0.16 eV in PBEsol. Its other charges were started only there, and on another site its levels may differ.", "VASP then ran DD-RSH-CAM on three of the defect's structures and on the perfect cell, with the atoms held. Those are the states that were stable in r²SCAN or might become so, and the hybrid hasn't tested any other charge. The valence-band top is the perfect cell's highest level, moved by r²SCAN's step from its k-point to the true top, and the gap of 1.8 eV is DD-RSH-CAM's by our DFT code. These values leave out spin–orbit coupling, which narrows the ground state's gap by 0.28 eV. The 4f electrons of Nd are held in the core, so any band edge, level or trapping that they would bring is left out. DD-RSH-CAM's share of exact exchange falls from 100% at short range to 13% at long range, which is the inverse of the crystal's electronic permittivity, and is half way between at 0.4 Å.", "Only the nearest neighbours are listed, so longer bonds may be left out.", "A shallow level's depth isn't the hybrid's own, since the model takes its mass and permittivity from the study in r²SCAN.", "The remaining notes are on the crystal's structure and ground state.", "Nd is calculated as trivalent, with its 4f electrons held in the core, so their moment and levels are left out. Its PAW file is pslibrary's, regenerated with an added f projector that was set by agreement with VASP.", "Without spin–orbit coupling, a narrow gap in r²SCAN+rVV10 of a compound of Sb, Te, Hg or Tl can be too wide as well as too narrow.", "With spin–orbit coupling a gap in r²SCAN+rVV10 is usually too narrow, so it needn't be nearer the real one than the gap without.", "The ground state's values with spin–orbit coupling are our DFT code's without it, plus the changes that VASP finds in r²SCAN, since our DFT code can't add it with our PAW files that hold 4f electrons in the core."], "caution": "Some of these results are doubtful; see the notes after them.", "values": {"host_band_gap_eV": 1.82, "stable_charges": [0, -1], "transition_levels": [{"charges": "0/-1", "above_valence_band_eV": 0.02, "below_conduction_band_eV": 1.79, "kind": "shallow acceptor"}]}, "structure": {"cell": {"a": 7.481, "b": 12.965, "c": 7.824, "beta": 108.7}, "sites": [["Na", "2a", 0, 0, 0], ["Na", "4g", 0, 0.3402, 0], ["Nd", "2d", 0, 0.5, 0.5], ["Sc", "4h", 0, 0.1679, 0.5], ["Te", "4i", 0.2237, 0, 0.7283], ["Te", "8j", 0.2468, 0.1761, 0.2702]], "relaxed_in": "r²SCAN+rVV10", "starting_structure": "a calculated one from the Alexandria database"}, "ground_state": {"method": "r²SCAN+rVV10", "program": "our DFT code", "energy_above_hull_meV_per_atom": 12, "magnetic_order_without_4f_moments": "none"}, "notes_on_the_results": {"notes": ["As the Fermi level rises through the gap, the defect's charge goes from 0 to −1. (0/−1) is shallow: no deeper state of its hole was found, and a hydrogen-like model with a calculated band mass of 0.44 free-electron masses binds it by roughly 0.024 eV. No positive state was found to be stable in the gap (though the crossing (+1/−1) lies only 0.11 eV inside the valence band).", "Counting from the valence-band top, the study from r²SCAN+rVV10's energies, in HSE06's gap of 1.5 eV, has (0/−1) shallow, about 0.024 eV from the valence-band top by a hydrogen-like model.", "At a charge of −1, it has 2 Sc at 2.01 Å and 1 Nd at 2.32 Å, where Te had 2 Sc at 2.96 Å, 1 Nd at 3.14 Å and 3 Na at 3.15 to 3.27 Å (of which 3 Na are now 3.88 to 4.23 Å away), and lies 1.1 Å off the site.", "In DD-RSH-CAM some of the charge is in a band at a charge of 0, so that state is left out.", "At a charge of −1, DD-RSH-CAM leaves a force of 0.8 eV/Å, net of any in the perfect cell, on an atom, so that state might gain up to some tenths of an eV by relaxing.", "These further numbers aren't settled. A state at a charge of 0 isn't counted, since some of the charge is in a band. If it is counted, then by DD-RSH-CAM's own states, at +1, 0 and −1, (0/−1) lies 0.05 eV above the valence-band top. The energy of so spread a hole depends on the cell. At its one k-point, the perfect crystal's highest filled level lies 0.31 eV below the valence-band top, and the hole gains up to 0.21 eV by exchange with itself.", "The remaining notes are on the crystal's structure and ground state.", "The ground state's band edges weren't searched for again with spin–orbit coupling, so its gap with that may be too wide."]}, "run_times": {"this_property": ["Our DFT code, r²SCAN DFPT permittivity and Born charges with their ground state, 2 runs (12 atoms): 5.5 min (45 k-points, 96-point k-mesh for the field's response in a reduced basis) and 23 min (180 k-points, 640-point k-mesh for the field's response in a reduced basis) on 16 vCPUs (Intel Xeon).", "Our DFT code, RPA@r²SCAN dielectric matrix at one q-point with its ground state (12 atoms, 3 k-points, 1,499 empty bands, 150 eV screening cutoff): 42 s on 16 vCPUs (Intel Xeon).", "Our DFT code, DD-RSH-CAM single point (12 atoms, 45 k-points): 4.0 min on 16 vCPUs (Intel Xeon).", "Our DFT code, DD-RSH-CAM's screened stand-in single point with band energies (12 atoms, 45 k-points, bands at 4 k-points): 5.1 min on 16 vCPUs (Intel Xeon).", "Our DFT code, r²SCAN single point, 2 runs (12 atoms): 13 s (3×3×3 k-mesh) and 31 s (108 k-points) on 4 vCPUs (Intel Xeon).", "Our DFT code, r²SCAN single point with band energies (12 atoms, 3×3×3 k-mesh, bands at 69 k-points): 12 s on 16 vCPUs (Intel Xeon).", "Our DFT code, r²SCAN single point with band energies, 3 runs (12 atoms): from 18 s (3×3×3 k-mesh, bands at 15 k-points) to 25 s (3×3×3 k-mesh, bands at 32 k-points) on 4 vCPUs (Intel Xeon), summing to 62 s.", "Our DFT code, HSE06 single point with band energies (12 atoms, 45 k-points, bands at 4 k-points): 3.9 min on 16 vCPUs (Intel Xeon).", "Our DFT code, r²SCAN DFPT Γ-point phonons, permittivity and Born charges with their ground state (12 atoms, 45 k-points, 96-point k-mesh for the field's response in a reduced basis): 13 min on 16 vCPUs (AMD EPYC).", "pydefect, finite-size charge corrections, 12 runs: 2 to 6 s each on 4 vCPUs, summing to 42 s.", "Its runs, timed or not, include those on the perfect crystal, and the semilocal search for the defect's structures."]}}